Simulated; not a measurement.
{"formula": "Ga8O5(BO4)(BO3)3", "space_group": "Cm", "property": "elastic stiffness", "method": {"name": "r²SCAN, from the stresses under strains of about 1% with the atoms relaxed, at 0 K", "program": "dft", "known_error": "In our tests of r²SCAN on semiconductors and insulators without moments, the bulk modulus was typically 6% from the measured one (167 crystals), and the shear modulus 4%, mostly too high (57)."}, "notes": ["The constants are the independent ones, in Voigt's notation, with x along a and y in the plane of a and b.", "The first three moduli are a polycrystal's, as Hill's means of Reuss's and Voigt's bounds, and they give the sound speeds and the Debye temperature. The hydrostatic bulk modulus is a single crystal's, in the limit of zero pressure. The minimum conductivity is Cahill's estimate of what vibrations alone would carry in the same solid fully disordered, at high temperature, and isn't the crystal's.", "An elastically stable crystal can still have unstable vibrations.", "The remaining notes are on the crystal's structure and ground state.", "The gap in r²SCAN is typically 20 to 30% too narrow, by our tests."], "caution": "The crystal's structure or ground state is in some doubt; see the notes after the results.", "values": {"bulk_modulus_GPa": 145, "shear_modulus_GPa": 70.5, "young_modulus_GPa": 182, "poisson_ratio": 0.29, "elastically_stable": true, "elastic_constants_GPa": {"C11": 206, "C12": 112, "C13": 101, "C22": 346, "C23": 103, "C33": 175, "C44": 75.8, "C55": 75.8, "C66": 77.0, "C15": 0.4, "C25": 4.1, "C35": -0.1, "C46": 4.7}, "density_g_per_cm3": 4.35, "hydrostatic_bulk_modulus_GPa": 139, "bulk_modulus_bounds_GPa": [139, 151], "shear_modulus_bounds_GPa": [67.8, 73.1], "universal_anisotropy_index": 0.48, "bulk_over_shear_modulus": 2.06, "young_moduli_along_x_y_z_GPa": [138, 267, 117], "linear_compressibilities_along_x_y_z_per_TPa": [2.51, 0.98, 3.69], "longitudinal_sound_speed_km_per_s": 7.41, "transverse_sound_speed_km_per_s": 4.02, "mean_sound_speed_km_per_s": 4.49, "debye_temperature_K": 596, "minimum_lattice_thermal_conductivity_W_per_m_K": 1.7}, "structure": {"cell": {"a": 15.157, "b": 5.738, "c": 10.84, "beta": 134.01}, "sites": [["Ga", "2a", 0, 0, 0], ["Ga", "2a", 0.014, 0, 0.5555], ["Ga", "2a", 0.1478, 0, 0.4558], ["Ga", "2a", 0.8184, 0, 0.1646], ["Ga", "4b", 0.2423, 0.2491, 0.3237], ["Ga", "4b", 0.2455, 0.2474, 0.8314], ["B", "2a", 0.2048, 0, 0.0426], ["B", "2a", 0.4914, 0, 0.0368], ["B", "2a", 0.4916, 0, 0.5978], ["B", "2a", 0.7285, 0, 0.5608], ["O", "2a", 0.0735, 0, 0.9248], ["O", "2a", 0.127, 0, 0.245], ["O", "2a", 0.1935, 0, 0.6727], ["O", "2a", 0.2475, 0, 0.9548], ["O", "2a", 0.3659, 0, 0.478], ["O", "2a", 0.6141, 0, 0.1747], ["O", "2a", 0.7501, 0, 0.7058], ["O", "2a", 0.7858, 0, 0.9693], ["O", "2a", 0.8491, 0, 0.4249], ["O", "2a", 0.9879, 0, 0.3558], ["O", "4b", 0.0581, 0.2953, 0.66], ["O", "4b", 0.2178, 0.2927, 0.4862], ["O", "4b", 0.2584, 0.2127, 0.162], ["O", "4b", 0.4263, 0.2079, 0.9642]], "relaxed_in": "r²SCAN", "starting_structure": "a calculated one from the Materials Project"}, "ground_state": {"method": "r²SCAN", "program": "dft", "energy_above_hull_meV_per_atom": 31, "magnetic_order": "none"}, "notes_on_the_results": {"notes": ["The remaining notes are on the crystal's structure and ground state.", "Learned potentials relaxed some other structures of this formula and put them higher, and DFT didn't calculate them, so one may still be lower."]}, "run_times": {"this_property": ["r²SCAN relaxation in a fixed cell for the elastic constants (30 atoms, 60 k-points, 6 steps): 5 s on one H100 GPU.", "r²SCAN relaxation in a fixed cell for the elastic constants, 5 runs (30 atoms, 60 k-points, 6 steps): 28 to 80 s each on 16 vCPUs, summing to 4.1 min.", "r²SCAN relaxation in a fixed cell for the elastic constants, 3 runs (30 atoms, 60 k-points): from 75 s (6 steps) to 3.3 min (3 steps) on 4 vCPUs (AMD EPYC), summing to 6.3 min.", "Together these used 91 vCPU-minutes and 5 s of an H100."]}}